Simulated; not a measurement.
{"formula": "Ti3Te4", "space_group": "C2/m", "property": "magnetic ordering temperature, exchange couplings and magnons", "method": {"name": "r²SCAN linear response, with a classical Monte Carlo", "program": "The DFT code and UppASD 6.0.2"}, "notes": ["The spins are turned slightly, with all the electrons free to relax, and the energy is mapped on E = −Σ J e·e over pairs of unit vectors, so a positive J favours parallel spins.", "The Curie–Weiss temperature is much rougher than an ordering temperature, and can have the wrong sign where couplings compete.", "A coupling's neighbours are the number of such pairs that an atom of its first site has, on average.", "An element's sites are numbered as they come in the structure.", "The values leave out spin–orbit coupling.", "The remaining notes are on the crystal's structure and ground state.", "r²SCAN+rVV10 can give a metal moments that are too large, or that the real one lacks, and can choose the wrong order."], "values": {"curie_temperature_K": 113, "mean_field_temperature_K": 244, "curie_weiss_temperature_K": 165, "model_keeps_the_order": true, "magnon_bandwidth_meV": null, "mean_spins_with_what_they_induce_μB": {"Ti1": 1.24, "Ti2": 0.8}, "chief_couplings": [{"pair": "Ti1–Ti2", "distance_Å": 3.23, "neighbours": 2, "spins": "opposed", "J_meV": -15.9}, {"pair": "Ti1–Ti2", "distance_Å": 4.92, "neighbours": 4, "spins": "opposed", "J_meV": -1.4}, {"pair": "Ti1–Ti2", "distance_Å": 5.03, "neighbours": 4, "spins": "opposed", "J_meV": 5.4}, {"pair": "Ti2–Ti2", "distance_Å": 3.42, "neighbours": 2, "spins": "parallel", "J_meV": 27.5}, {"pair": "Ti2–Ti2", "distance_Å": 3.86, "neighbours": 2, "spins": "parallel", "J_meV": -0.7}, {"pair": "Ti2–Ti2", "distance_Å": 4.58, "neighbours": 2, "spins": "parallel", "J_meV": 3.2}, {"pair": "Ti2–Ti2", "distance_Å": 6.47, "neighbours": 1, "spins": "parallel", "J_meV": -3.5}, {"pair": "Ti1–Ti1", "distance_Å": 3.86, "neighbours": 2, "spins": "parallel", "J_meV": 11.3}]}, "structure": {"cell": {"a": 14.508, "b": 3.856, "c": 6.979, "beta": 117.91}, "sites": [["Ti", "2a", 0, 0, 0], ["Ti", "4i", 0.2506, 0, 0.2981], ["Te", "4i", 0.1092, 0, 0.4517], ["Te", "4i", 0.3634, 0, 0.0308]], "relaxed_in": "r²SCAN+rVV10", "starting_structure": "a calculated one from the Materials Project"}, "ground_state": {"method": "r²SCAN+rVV10", "program": "dft", "energy_above_hull_meV_per_atom": 0, "magnetic_order": "ferrimagnetic"}, "notes_on_the_results": {"notes": ["In this calculation it is a metal.", "All of one atom's couplings add up to: Ti1 +51.5, Ti2 +65.4 meV. In such a sum each counts as positive where it favours this order. The model fades them out between 12 and 24 Å, and each sum is of the faded ones, though the chief couplings are given whole. In the model, parallel spins lie 6.8 meV per spin above this order, with the structure held.", "Cooled in UppASD, the model ends in a spiral or canted state, 0.05 meV per spin below this order. That gain is only 0.2% of the cooled state's energy. In that state the Ti2–Ti2 pairs at 3.42 Å that are parallel in this order have a mean cosine of +0.97, and the Ti1–Ti2 pairs at 5.03 Å that are opposed in this order have a mean cosine of −0.90. That is so near to this order that it counts as the same. But the DFT code, with all the couplings that its k-mesh gives and none faded out, warned that the order is unstable. So it is doubtful that the order holds, though the model keeps it.", "Pairs with the small moments of Ti2 carry 87% of the couplings. Such moments change their size as they turn, which the model leaves out, so the temperatures are rough. Couplings that oppose this order cancel 38% of those that favour it. The Monte Carlo's figure is sensitive to errors in that share. In a ferrimagnet the Curie–Weiss temperature describes only the susceptibility far above the transition, and says little about the transition itself.", "Since this order isn't stable in the model, it has no magnons.", "The response is on a k-mesh of 560 points, with a smearing of 0.1 eV.", "A metal's distant couplings converge slowly. In our test on 142 metals of up to 16 atoms, by the force theorem, a k-mesh 1.5 times as fine, with the couplings faded out by 36 Å, changed the mean-field temperature by a median 1%. It changed those stiffnesses and magnon speeds that we would give as values by a median 3%, and one in ten by over 14%, and it reversed the order's stability against small turns in 9 of the metals."]}, "run_times": {"this_property": ["r²SCAN single point (7 atoms, 96 k-points, spin-polarised, light settings): 2.9 min on 4 vCPUs (Intel Xeon).", "r²SCAN single point with exchange couplings (7 atoms, 560 k-points, spin-polarised): 13 min on 16 vCPUs (Intel Xeon).", "UppASD, classical Heisenberg Monte Carlo temperature scan with the model's ground state (3 spins and 1,513 couplings per cell, supercells of some thousands of spins): 20 min on 2 vCPUs (AMD EPYC).", "Together these used 4.4 vCPU-hours."]}}